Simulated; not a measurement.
{"formula": "BaTeF", "space_group": "C2/m", "property": "relaxed structure and formation energy", "method": {"name": "r²SCAN+rVV10", "program": "dft"}, "notes": ["A learned potential took the relaxation's first steps, and DFT finished it. No distortion of lower symmetry was looked for, except any that an order of spins or orbitals brings, so the crystal may be unstable against one.", "The values with spin–orbit coupling rest on a further run, with no atom moved. All the others leave it out.", "The hull is built from a list of measured and predicted phases of these elements, in the same method. Most of those were relaxed by a learned potential and then loosely by DFT, which in a few left the potential's cell as it was.", "The formation energy is relative to bcc Ba, trigonal Te and F₂ molecules.", "Our list of phases has no other structure of this formula, so none was compared.", "The gap in r²SCAN+rVV10 is typically 20 to 30% too narrow, by our tests."], "values": {"formation_energy_eV_per_atom": -2.804, "energy_above_hull_meV_per_atom": 30, "cohesive_energy_eV_per_atom": 4.68, "band_gap_eV": 1.63, "gap_is_direct": false, "least_direct_gap_eV": 1.76, "density_g_per_cm3": 5.7, "volume_Å3_per_atom": 27.59, "magnetic_order": "none", "formation_energy_with_spin_orbit_eV_per_atom": -2.801, "band_gap_with_spin_orbit_eV": 1.53, "least_direct_gap_with_spin_orbit_eV": 1.67, "dimensions_of_bonding": 3, "is_polar": false, "nearest_neighbours_Å": {"Ba–F": 2.69, "Te–Te": 2.73}, "neighbours": {"Ba": "4 F (2 at 2.69 and 2 at 2.70 Å) and 5 Te at 3.56 to 3.84 Å [1 more Te at 4.11 Å]", "Te": "1 Te at 2.73 Å and 5 Ba at 3.56 to 3.84 Å", "F": "4 Ba (2 at 2.69 and 2 at 2.70 Å)"}, "lowest_mixture_of_other_formulas": [{"formula": "Ba2TeF2", "space_group": "I4/mmm", "share_of_atoms": 0.417, "formation_energy_eV_per_atom": -3.399, "structure_is_from": "Alexandria"}, {"formula": "BaTe3", "space_group": "P-42_1m", "share_of_atoms": 0.333, "formation_energy_eV_per_atom": -1.085, "structure_is_from": "the Materials Project"}, {"formula": "BaF2", "space_group": "Fm-3m", "share_of_atoms": 0.25, "formation_energy_eV_per_atom": -4.222, "structure_is_from": "the Materials Project"}], "energy_above_that_mixture_meV_per_atom": 30}, "structure": {"cell": {"a": 6.552, "b": 6.622, "c": 7.82, "beta": 102.62}, "sites": [["Ba", "4i", 0.2177, 0, 0.8233], ["Te", "4i", 0.332, 0, 0.3616], ["F", "4g", 0, 0.2354, 0]], "relaxed_in": "r²SCAN+rVV10", "before_relaxation": {"source": "a guess, made by putting other elements into another crystal's structure, and relaxing or resizing it with learned potentials", "space_group": "C2/m", "cell": {"a": 6.589, "b": 6.586, "c": 8.018, "beta": 103}, "sites": [["Ba", "4i", 0.2156, 0, 0.8232], ["Te", "4i", 0.3374, 0, 0.3595], ["F", "4g", 0, 0.2365, 0]]}}, "notes_on_the_results": {"notes": ["Through its 5 Te and 4 F, Ba shares faces with 4 Ba, edges with 8 Ba, and corners with 4 Ba.", "The relaxed crystal is itself among the listed phases, one built by analogy with a form of BaSF.", "No moments survive from a start with parallel spins.", "The band gap is indirect, from a point near k = (0.37, 0, 0.22) to a point near k = (0.71, 0, −0.42). The least direct gap lies at a point near k = (0.6, 0, −0.34). Here k is in the reciprocal axes of the conventional cell."], "on_the_method": {"known_error": "On compounds with a large volume per atom in our tests, it missed measured formation enthalpies by 0.06 eV per atom and volumes by 1.7% on average. Its competing phases and elements may have used any of our builds. Put on one zero, their energies agreed within 0.13 meV per atom in nine of ten, but about one magnetic run in fifty ended in another state."}}, "run_times": {"relaxation_and_ground_state": ["The learned potential PET-MAD, first guess at the structure, which DFT may not use (6 atoms): 12 s on 4 vCPUs (Intel Xeon).", "r²SCAN+rVV10 single point, 3 runs (6 atoms): from 5 s (36 k-points) to 11 s (240 k-points) on 4 vCPUs (AMD EPYC), summing to 25 s.", "r²SCAN+rVV10 relaxation (6 atoms, 50 k-points, 6 steps): 13 s on 4 vCPUs (AMD EPYC).", "r²SCAN+rVV10 single point with band energies, 3 runs (6 atoms, 50 k-points): from 7 s (bands at 21 k-points) to 11 s (bands at 123 k-points) on 4 vCPUs (AMD EPYC), summing to 28 s.", "r²SCAN+rVV10+SOC single point with band energies (6 atoms, 36 k-points, bands at 14 k-points): 6 s on 16 vCPUs (AMD EPYC).", "Together these used 6.8 vCPU-minutes."]}}